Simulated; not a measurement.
{"formula": "Ba6OSe3S2", "space_group": "C2/m", "property": "infrared spectrum", "method": {"name": "r²SCAN+rVV10, from the harmonic vibrations at Γ and the Born charges, with the response to a field in r²SCAN", "program": "dft", "known_error": "In our tests of r²SCAN on 200 measured infrared and Raman lines of 41 crystals, half of the frequencies were within 1.6% and nine in ten within 7%, soft ones worst, but no intensity was compared with a measurement."}, "notes": ["By symmetry, the optical modes are 10Ag + 5Bg, seen in Raman spectra alone; and 6Au + 12Bu, seen in infrared spectra alone.", "Only a few kinds of bond are examined in naming a mode's motion, so it may also stretch others.", "The lines are at their harmonic, transverse frequencies, and a negative one is imaginary. Stability away from Γ wasn't calculated. Intensities are areas, averaged over directions and for a mole of the formula as it's written. A relative one has the largest as 100, and is null where symmetry forbids the line. Brackets give the direction of the field that is absorbed. Only the main shares of the kinetic energy are given.", "The remaining notes are on the crystal's structure and ground state.", "The gap in r²SCAN+rVV10 is typically 20 to 30% too narrow, by our tests."], "caution": "Some of these results are doubtful; see the notes after them.", "values": {"infrared_active_lines": 18, "strongest_line_cm-1": null, "as_calculated_for_the_unstable_structure": {"strongest_line_cm-1": 171, "its_intensity_km_per_mol": 763, "total_intensity_km_per_mol": 4210, "highest_polar_longitudinal_frequency_cm-1": 265, "lines": [{"frequency_cm-1": -89, "symmetry": "Au (∥ b)", "relative_intensity": 72, "raman_active": false, "kinetic_energy": "O 71%, Ba 28%", "motion": "stretches Ba–O"}, {"frequency_cm-1": 35, "symmetry": "Bg", "relative_intensity": null, "raman_active": true, "kinetic_energy": "Ba 100%"}, {"frequency_cm-1": 38, "symmetry": "Bu (⊥ b)", "relative_intensity": 21, "raman_active": false, "kinetic_energy": "Ba 87%"}, {"frequency_cm-1": 47, "symmetry": "Bu (⊥ b)", "relative_intensity": 38, "raman_active": false, "kinetic_energy": "Ba 82%", "motion": "stretches Ba–O"}, {"frequency_cm-1": 48, "symmetry": "Ag", "relative_intensity": null, "raman_active": true, "kinetic_energy": "Ba 79%, Se 15%"}, {"frequency_cm-1": 52, "symmetry": "Bg", "relative_intensity": null, "raman_active": true, "kinetic_energy": "Ba 72%, Se 21%"}, {"frequency_cm-1": 56, "symmetry": "Ag", "relative_intensity": null, "raman_active": true, "kinetic_energy": "Ba 89%"}, {"frequency_cm-1": 60, "symmetry": "Au (∥ b)", "relative_intensity": 5, "raman_active": false, "kinetic_energy": "Ba 53%, Se 35%"}, {"frequency_cm-1": 78, "symmetry": "Bu (⊥ b)", "relative_intensity": 45, "raman_active": false, "kinetic_energy": "Se 71%, O 20%"}, {"frequency_cm-1": 79, "symmetry": "Ag", "relative_intensity": null, "raman_active": true, "kinetic_energy": "Ba 76%, Se 21%"}, {"frequency_cm-1": 82, "symmetry": "Bu (⊥ b)", "relative_intensity": 20, "raman_active": false, "kinetic_energy": "Ba 61%, Se 30%"}, {"frequency_cm-1": 86, "symmetry": "Au (∥ b)", "relative_intensity": 2, "raman_active": false, "kinetic_energy": "Ba 78%, Se 22%"}, {"frequency_cm-1": 86, "symmetry": "Bg", "relative_intensity": null, "raman_active": true, "kinetic_energy": "Ba 99%"}, {"frequency_cm-1": 102, "symmetry": "Ag", "relative_intensity": null, "raman_active": true, "kinetic_energy": "Ba 91%"}, {"frequency_cm-1": 103, "symmetry": "Au (∥ b)", "relative_intensity": 3, "raman_active": false, "kinetic_energy": "Se 46%, Ba 36%, O 17%"}, {"frequency_cm-1": 109, "symmetry": "Ag", "relative_intensity": null, "raman_active": true, "kinetic_energy": "Ba 85%"}, {"frequency_cm-1": 113, "symmetry": "Bu (⊥ b)", "relative_intensity": 9, "raman_active": false, "kinetic_energy": "Se 54%, Ba 38%"}, {"frequency_cm-1": 120, "symmetry": "Bu (⊥ b)", "relative_intensity": 5, "raman_active": false, "kinetic_energy": "Ba 81%, Se 17%"}, {"frequency_cm-1": 125, "symmetry": "Ag", "relative_intensity": null, "raman_active": true, "kinetic_energy": "Ba 62%, Se 37%"}, {"frequency_cm-1": 128, "symmetry": "Au (∥ b)", "relative_intensity": 32, "raman_active": false, "kinetic_energy": "Se 74%, Ba 25%"}, {"frequency_cm-1": 129, "symmetry": "Bg", "relative_intensity": null, "raman_active": true, "kinetic_energy": "Se 78%, Ba 20%"}, {"frequency_cm-1": 135, "symmetry": "Bu (⊥ b)", "relative_intensity": 23, "raman_active": false, "kinetic_energy": "Se 69%, Ba 30%"}, {"frequency_cm-1": 138, "symmetry": "Ag", "relative_intensity": null, "raman_active": true, "kinetic_energy": "Se 58%, Ba 38%"}, {"frequency_cm-1": 141, "symmetry": "Bu (⊥ b)", "relative_intensity": 44, "raman_active": false, "kinetic_energy": "Se 66%, Ba 25%"}, {"frequency_cm-1": 143, "symmetry": "Ag", "relative_intensity": null, "raman_active": true, "kinetic_energy": "Ba 72%, Se 28%"}, {"frequency_cm-1": 171, "symmetry": "Bu (⊥ b)", "relative_intensity": 100, "raman_active": false, "kinetic_energy": "S 45%, O 27%, Ba 22%"}, {"frequency_cm-1": 173, "symmetry": "Au (∥ b)", "relative_intensity": 64, "raman_active": false, "kinetic_energy": "S 91%"}, {"frequency_cm-1": 175, "symmetry": "Bg", "relative_intensity": null, "raman_active": true, "kinetic_energy": "S 91%"}, {"frequency_cm-1": 183, "symmetry": "Bu (⊥ b)", "relative_intensity": 4, "raman_active": false, "kinetic_energy": "S 41%, O 36%", "motion": "stretches Ba–O"}, {"frequency_cm-1": 188, "symmetry": "Ag", "relative_intensity": null, "raman_active": true, "kinetic_energy": "S 93%"}, {"frequency_cm-1": 208, "symmetry": "Bu (⊥ b)", "relative_intensity": 60, "raman_active": false, "kinetic_energy": "S 45%, O 34%", "motion": "stretches Ba–O"}, {"frequency_cm-1": 218, "symmetry": "Ag", "relative_intensity": null, "raman_active": true, "kinetic_energy": "S 89%"}, {"frequency_cm-1": 219, "symmetry": "Bu (⊥ b)", "relative_intensity": 6, "raman_active": false, "kinetic_energy": "S 44%, O 43%", "motion": "stretches Ba–O"}]}}, "structure": {"cell": {"a": 19.565, "b": 4.5, "c": 9.032, "beta": 103.54}, "sites": [["Ba", "4i", 0.1526, 0, 0.0807], ["Ba", "4i", 0.1689, 0, 0.5812], ["Ba", "4i", 0.4999, 0, 0.7749], ["O", "2a", 0, 0, 0], ["Se", "2c", 0, 0, 0.5], ["Se", "4i", 0.3305, 0, 0.1628], ["S", "4i", 0.3362, 0, 0.6701]], "relaxed_in": "r²SCAN+rVV10", "starting_structure": "a calculated one from the Alexandria database"}, "ground_state": {"method": "r²SCAN+rVV10", "program": "dft", "energy_above_hull_meV_per_atom": 81, "magnetic_order": "none"}, "notes_on_the_results": {"notes": ["No line or strength counts as a value, since the structure is unstable.", "The Born charges, as means over directions and each element's atoms, are 2.58 for Ba, −2.77 for O, −2.48 for Se and −2.64 for S.", "An imaginary frequency means that in r²SCAN+rVV10 the crystal would distort along that vibration. Moving the atoms along the vibration at 89i cm⁻¹ would lower the space group to C2."]}, "run_times": {"this_property": ["r²SCAN+rVV10 finite-difference Γ-point phonons with their ground state (12 atoms, 36 k-points): 1.8 min on 16 vCPUs (Intel Xeon).", "r²SCAN DFPT permittivity and Born charges with their ground state (12 atoms, 36 k-points, further k-points of its own for the field's response): 28 s on 16 vCPUs (AMD EPYC).", "Together these used 36 vCPU-minutes."]}}